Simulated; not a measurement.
{"formula": "MgTi2O5", "space_group": "Cmcm", "property": "the elastic constants, and the bulk, shear and Young's moduli", "method": {"name": "small strains, starting from the crystal as relaxed in BLYP", "program": "our DFT code", "run_in": "BLYP", "as_run": ["Our DFT code strained the relaxed crystal, in BLYP."], "in_general": "The cell is strained slightly along each independent direction, its atoms are relaxed, and the elastic constants are read from the stresses, in the ground state's own method and magnetic order. The moduli are Hill's means for a dense polycrystal at 0 K. They say how a perfect crystal gives at first, and nothing of when it yields or breaks. Our DFT code, VASP or ABINIT gives the forces and stresses, and our own scripts fit the constants to them. Outside our DFT code they also relax the atoms, and they correct VASP's stress for its cutoff.", "caveats": ["Real samples have Mg and Ti partly exchanged. This is the fully ordered structure."]}, "notes": ["Our DFT code strained the relaxed crystal, in BLYP."], "values": {"bulk_modulus_in_GPa": 153, "shear_modulus_in_GPa": 70, "Young's_modulus_in_GPa": 183}, "structure": {"cell": {"a": 3.766, "b": 9.889, "c": 10.226}, "sites": [["Mg", "4c", 0, 0.194, 0.25], ["Ti", "8f", 0, 0.132, 0.5686], ["O", "4c", 0, 0.7832, 0.25], ["O", "8f", 0, 0.0458, 0.1126], ["O", "8f", 0, 0.314, 0.063]], "relaxed_in": "BLYP", "starting_structure": "a calculated one from the Materials Project"}, "notes_on_the_results": {"notes": ["Elastic constants in GPa (atoms relaxed under strains of about 1%, x along a and y in the plane of a and b): C₁₁ = 286, C₁₂ = 136, C₁₃ = 99.2, C₂₂ = 257, C₂₃ = 78.6, C₃₃ = 229, C₄₄ = 67.2, C₅₅ = 84.0, C₆₆ = 53.3.", "A polycrystal, by Hill's mean: bulk modulus 153 GPa, shear modulus 70.3 GPa, Young's modulus 183 GPa, Poisson's ratio 0.30."]}, "run_times": {"this_calculation": ["Our DFT code, BLYP relaxation in a fixed cell for the elastic constants, 6 runs (16 atoms, 96 k-points): from 15 s (6 steps) to 37 s (7 steps) on 16 vCPUs (Intel Xeon), summing to 2.9 min.", "Our DFT code, BLYP relaxation in a fixed cell for the elastic constants (16 atoms, 96 k-points, 1 step): 7 s on 4 vCPUs (Intel Xeon).", "Together these used 47 vCPU-minutes."]}}